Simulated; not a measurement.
{"formula": "Bi2SbSe3", "space_group": "P-3m1", "property": "plasma frequency and Fermi velocity", "method": {"name": "r²SCAN+rVV10", "program": "The DFT code and BoltzTraP2 26.3.1", "known_error": "In our tests on 28 metals, its plasma frequencies missed the measured ones by 13% in the median and were mostly too high, most of all in the magnets Fe and FeSn, at 1.7 and 2.6 times the measured."}, "notes": ["BoltzTraP2 interpolated the bands from 1342 irreducible k-points. The sums over the Fermi surface are at 300 K, without spin–orbit coupling. The plasma frequency is Drude's, unscreened. All electrons are taken to have one mean free path λ, which isn't calculated. Correlations that make electrons heavier are left out."], "caution": "Some of these results are doubtful; see the notes after them.", "values": {"plasma_frequency_eV": 0.64, "rms_fermi_velocity_1e5_m_per_s": 3.1, "resistivity_times_mean_free_path_1e-16_ohm_m2": 429, "lowest_plasma_frequency_eV": 0.21, "highest_plasma_frequency_eV": 0.77, "resistivity_times_mean_free_path_along_best_axis_1e-16_ohm_m2": 299, "resistivity_times_mean_free_path_along_worst_axis_1e-16_ohm_m2": null}, "structure": {"cell": {"a": 4.172, "c": 23.536}, "sites": [["Bi", "2c", 0, 0, 0.1242], ["Bi", "2d", "1/3", "2/3", 0.2867], ["Sb", "2d", "1/3", "2/3", 0.5334], ["Se", "2c", 0, 0, 0.3527], ["Se", "2d", "1/3", "2/3", 0.059], ["Se", "2d", "1/3", "2/3", 0.794]], "relaxed_in": "r²SCAN+rVV10", "starting_structure": "a calculated one, made by putting other elements into a structure from the Materials Project or the Crystallography Open Database and relaxing it with the learned potential PET-OMat"}, "ground_state": {"method": "r²SCAN+rVV10", "program": "dft", "energy_above_hull_meV_per_atom": 5, "magnetic_order": "none"}, "notes_on_the_results": {"notes": ["The plasma frequency is 0.77 eV in the ab plane and 0.21 along c, with a root mean square of 0.64.", "The resistivity times λ is 299 × 10⁻¹⁶ Ω m² in the ab plane and 3300 along c, with a harmonic mean of 429. A product of over 999 isn't given as a value, since it is only rough, and the k-mesh's noise can make it far too low.", "In this method it has few carriers, whose number rests on a slight overlap of the bands, so these figures are only rough.", "The remaining notes are on the crystal's structure and ground state.", "Spin–orbit coupling takes the ground state's density of states at the Fermi level from 0.04 to 0.10 per eV per atom."]}, "run_times": {"this_property": ["r²SCAN+rVV10 single point with band energies, 9 runs (12 atoms, 200 k-points): from 9 s (bands at 32 k-points) to 69 s (bands at 1,342 k-points) on 16 vCPUs (AMD EPYC), summing to 4.0 min.", "BoltzTraP2, band interpolation and Boltzmann transport, 5 runs (12 atoms, 3 bands): from 2 s (32 irreducible k-points) to 10 s (1,342 irreducible k-points) on 4 vCPUs, summing to 19 s.", "Together these used 65 vCPU-minutes."]}}